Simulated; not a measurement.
{"material": "amorphous C₉₄H₆ at 2.896 g/cm³", "family": "covalent amorphous films", "design": {"base": "C", "second": "H", "second_percent": 6, "third": null, "third_percent": 0, "fourth": null, "fourth_percent": 0, "packing": 86}, "nominal_atomic_percent": {"C": 94.0, "H": 6.0}, "method": "One cell of this glass, which learned potentials quenched from the melt and DFT then relaxed. One cell's values scatter about the glass's. Springs hindered gas molecules from forming while it was hot, and where there is Si they also hinder any O from bonding to C or H. The density is an input. So fast a quench leaves far more dangling bonds than a real film has, and the composition may really crystallise or unmix. VASP then calculated the cells in r²SCAN+rVV10 at one k-point, without spin. A cell counts as relaxed if no force is over 0.15 eV/Å. A learned potential proposes how the ions follow a strain or a field, and directions in which it slides are pinned. That can leave one cell's modulus a fifth too high. The moduli are Voigt's averages, an upper bound. Neighbours are counted within 0.4 Å of the sum of their covalent radii but not across four-membered rings, and their means are over the atoms other than hydrogen. The mean bond length averages each kind of bond's median, and leaves out bonds to hydrogen. The formation energy is from the elements' crystals and molecules, whose runs had their own cutoff and k-meshes, with no correction. The electrons' responses are plain r²SCAN's. The spectrum is of independent electrons on a finer mesh, with the empty bands raised by HSE06's shift. The index is at 633 nm, from ε∞ in a finite field, with that spectrum's dispersion. A defect's absorption can pull a cell's index below √ε∞.", "check_against_measurements": {"summary": "Against measurements on deposited films, at their measured densities, this method's mean error, and its root-mean-square error in a change, were: Young's modulus 15% high and 31% (9 cases, and 4 with no value); index 31% high and 76% (10 cases, and 7 with no value); dielectric constant κ 4% low and 23% (13 cases, and 1 with no value). Over amorphous materials of all sorts, they were 1% high and 2% for 50 bond lengths, and 1% high and 13% for 53 coordination numbers. The index did no better than predicting no change. No formation energy or thermal conductivity was compared.", "properties": {"Young's modulus": {"bar": "missed, with an error in a change of 31%, against a bar of 22% and 143% for predicting no change", "least_change_taken_as_resolved": "37%"}, "dielectric constant κ": {"bar": "missed, with an error in a change of 23%, against a bar of 15% and 40% for predicting no change", "least_change_taken_as_resolved": "27%"}, "mean bond length": {"bar": "missed, with an error in a change of 2.7% among films, against a bar of 2% and 22% for predicting no change", "least_change_taken_as_resolved": "4%"}, "mean coordination number": {"bar": "missed, with an error in a change of 13% (15% among films), against a bar of 10% and 69% for predicting no change", "least_change_taken_as_resolved": "17%"}}, "failed": {"refractive index": "an error in a change of 76%, against a bar of 3.5% and 18% for predicting no change"}}, "atoms_in_the_cell": {"C": 97, "H": 6}, "density_g_per_cm3": 2.896, "youngs_modulus_gpa": 586.68, "mean_coordination": 3.546, "mean_bond_length_angstrom": 1.495, "formation_energy_ev_per_atom": 0.563, "pressure_gpa": 13.054, "bulk_modulus_gpa": 326.734, "shear_modulus_gpa": 244.3, "hse06_gap_between_levels_at_gamma_ev": 0.615, "failures": ["It gave no response to a field. Its gap in r²SCAN is under 0.25 eV, which is too narrow for a finite field."], "structure_from_the_learned_potential": {"cubic_cell_side_angstrom": 8.757, "positions_angstrom": {"C": [[8.341, 7.194, 7.495], [3.364, 4.486, 0.071], [1.123, 5.202, 8.327], [7.094, 6.605, 4.12], [4.814, 0.259, 2.73], [8.125, 4.608, 5.23], [0.826, 3.591, 3.432], [8.483, 2.593, 6.233], [1.191, 7.975, 0.544], [6.337, 3.44, 6.329], [8.119, 8.1, 2.453], [1.871, 6.614, 3.718], [3.063, 4.406, 3.12], [5.293, 5.705, 2.365], [7.508, 3.258, 5.4], [8.528, 2.569, 3.202], [8.37, 8.211, 0.958], [0.285, 3.69, 7.049], [5.752, 1.198, 5.164], [2.777, 2.255, 2.423], [5.945, 1.108, 2.757], [0.719, 8.224, 7.146], [7.224, 5.202, 4.264], [1.752, 1.614, 7.598], [5.356, 4.568, 3.16], [4.255, 7.134, 8.416], [2.095, 7.52, 1.548], [4.901, 8.249, 7.558], [0.732, 1.268, 3.581], [6.983, 4.618, 7.335], [7.009, 4.038, 8.721], [6.42, 1.904, 1.647], [4.295, 8.464, 3.879], [4.199, 4.034, 3.782], [4.646, 7.889, 6.115], [2.147, 8.676, 5.114], [2.703, 0.554, 8.089], [8.284, 4.873, 6.689], [8.122, 1.43, 6.998], [1.103, 3.3, 5.929], [8.115, 3.556, 0.572], [6.156, 5.896, 7.069], [5.665, 3.767, 0.348], [1.378, 5.793, 4.691], [2.984, 5.538, 2.382], [1.591, 2.666, 0.053], [8.726, 8.73, 3.578], [1.827, 1.32, 4.824], [0.614, 3.762, 8.488], [4.773, 4.743, 0.03], [2.943, 3.224, 0.331], [1.692, 1.235, 2.358], [4.193, 3.473, 5.106], [2.891, 6.725, 7.835], [6.474, 8.385, 7.575], [5.207, 4.192, 5.803], [6.319, 1.642, 4.004], [6.47, 6.379, 1.844], [7.087, 7.187, 6.642], [3.852, 0.0, 1.647], [2.408, 5.488, 8.482], [1.936, 7.928, 8.008], [2.844, 6.195, 6.432], [1.734, 6.287, 2.296], [4.949, 8.743, 5.106], [8.119, 2.475, 1.644], [6.646, 4.184, 3.574], [7.285, 7.04, 2.79], [4.143, 6.535, 5.707], [5.85, 1.938, 6.509], [4.135, 0.769, 7.823], [2.061, 3.458, 2.927], [3.759, 2.304, 1.092], [7.216, 2.827, 4.013], [7.448, 7.589, 8.711], [0.772, 4.392, 4.689], [4.429, 1.899, 6.926], [0.994, 7.969, 5.734], [2.719, 8.034, 3.84], [2.468, 8.656, 2.43], [3.553, 2.547, 6.061], [6.849, 1.016, 7.144], [0.803, 1.701, 1.162], [1.394, 6.453, 5.981], [6.496, 6.611, 0.526], [7.432, 7.39, 5.213], [5.355, 2.61, 1.079], [0.467, 0.811, 7.676], [2.077, 2.22, 6.117], [4.084, 6.257, 2.027], [3.647, 0.938, 0.51], [5.37, 6.085, 8.408], [3.738, 7.366, 1.133], [5.169, 5.505, 6.076], [8.543, 8.159, 4.865], [0.391, 5.952, 7.212], [0.435, 0.53, 0.411]], "H": [[0.825, 5.771, 2.013], [3.523, 2.023, 3.173], [2.688, 1.664, 4.297], [2.946, 8.676, 5.847], [2.866, 5.104, 6.453], [4.046, 6.476, 4.633]]}}, "structure_relaxed_by_dft": {"cubic_cell_side_angstrom": 8.757, "positions_angstrom": {"C": [[8.331, 7.191, 7.497], [3.372, 4.48, 0.048], [1.113, 5.217, 8.358], [7.095, 6.605, 4.117], [4.823, 0.271, 2.725], [8.128, 4.608, 5.233], [0.819, 3.6, 3.429], [8.475, 2.603, 6.251], [1.181, 7.978, 0.561], [6.323, 3.456, 6.337], [8.125, 8.108, 2.454], [1.872, 6.626, 3.729], [3.075, 4.39, 3.094], [5.318, 5.699, 2.363], [7.503, 3.261, 5.405], [8.535, 2.568, 3.209], [8.381, 8.201, 0.961], [0.295, 3.703, 7.059], [5.775, 1.191, 5.159], [2.776, 2.265, 2.414], [5.968, 1.115, 2.749], [0.714, 8.219, 7.154], [7.214, 5.193, 4.267], [1.745, 1.613, 7.602], [5.368, 4.563, 3.151], [4.251, 7.133, 8.414], [2.128, 7.512, 1.54], [4.897, 8.249, 7.557], [0.743, 1.273, 3.582], [6.964, 4.604, 7.328], [7.007, 4.036, 8.726], [6.456, 1.896, 1.633], [4.311, 8.467, 3.875], [4.209, 4.018, 3.765], [4.652, 7.891, 6.117], [2.138, 8.671, 5.118], [2.7, 0.551, 8.103], [8.277, 4.877, 6.698], [8.12, 1.431, 7.004], [1.11, 3.316, 5.932], [8.11, 3.566, 0.572], [6.146, 5.891, 7.074], [5.661, 3.766, 0.351], [1.365, 5.801, 4.689], [3.004, 5.524, 2.356], [1.581, 2.66, 0.052], [8.722, 8.738, 3.581], [1.833, 1.323, 4.823], [0.613, 3.776, 8.498], [4.77, 4.756, 0.044], [2.951, 3.215, 0.307], [1.694, 1.24, 2.354], [4.187, 3.465, 5.102], [2.886, 6.724, 7.841], [6.471, 8.392, 7.595], [5.185, 4.206, 5.804], [6.344, 1.636, 4.004], [6.505, 6.351, 1.838], [7.077, 7.183, 6.645], [3.857, 0.009, 1.647], [2.404, 5.491, 8.493], [1.929, 7.923, 8.026], [2.826, 6.193, 6.43], [1.761, 6.276, 2.3], [4.965, 8.751, 5.101], [8.107, 2.471, 1.644], [6.657, 4.18, 3.571], [7.318, 7.028, 2.791], [4.12, 6.546, 5.708], [5.852, 1.934, 6.511], [4.133, 0.766, 7.82], [2.056, 3.461, 2.93], [3.771, 2.297, 1.071], [7.231, 2.825, 4.016], [7.441, 7.594, 8.71], [0.773, 4.39, 4.701], [4.431, 1.901, 6.937], [0.979, 7.976, 5.746], [2.708, 8.035, 3.837], [2.474, 8.668, 2.425], [3.558, 2.547, 6.057], [6.843, 1.025, 7.182], [0.796, 1.707, 1.156], [1.386, 6.452, 5.987], [6.497, 6.615, 0.531], [7.431, 7.389, 5.215], [5.361, 2.595, 1.047], [0.463, 0.808, 7.681], [2.071, 2.213, 6.116], [4.102, 6.251, 2.013], [3.655, 0.928, 0.499], [5.365, 6.089, 8.416], [3.726, 7.367, 1.128], [5.16, 5.527, 6.058], [8.519, 8.197, 4.887], [0.381, 5.953, 7.226], [0.433, 0.528, 0.416]], "H": [[0.844, 5.76, 2.02], [3.532, 2.055, 3.167], [2.716, 1.637, 4.301], [2.937, 8.652, 5.855], [2.847, 5.1, 6.459], [4.012, 6.495, 4.629]]}}, "run_times": ["melt and quenches on learned NEPs in LAMMPS, and an anneal on PET-MAD-S 1.6, 6 runs (102 to 103 atoms): 7,779 to 8,349 s each on 4 vCPUs (AMD EPYC).", "r²SCAN+rVV10 relaxation in VASP, 6 runs (102 to 103 atoms): 269 to 588 s each on 16 vCPUs (AMD EPYC, Intel Xeon).", "a step, with no result, 4 runs: 28 to 49 s each on 16 vCPUs (AMD EPYC, Intel Xeon).", "r²SCAN+rVV10 elastic constants in VASP, 6 runs (102 to 103 atoms): 452 to 899 s each on 16 vCPUs (AMD EPYC).", "HSE06 levels in VASP, 4 runs (102 to 103 atoms): 66 to 415 s each on 16 vCPUs (AMD EPYC).", "r²SCAN optical spectrum in VASP, 4 runs (102 to 103 atoms): 176 to 374 s each on 16 vCPUs (AMD EPYC, Intel Xeon)."]}